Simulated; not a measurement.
{"film": "Rh", "face": "Rh(100)", "precursor": "Rh(acac)(cod)", "co_reactants": ["O2", "H2"], "abbreviations": {"Hacac": "acetylacetone (enol), C5H8O2", "acac": "acetylacetonate, C5H7O2", "cod": "1,5-cyclooctadiene, C8H12"}, "about": "A calculated cycle of thermal atomic layer deposition (ALD), in growth on one face of the film itself, so it says nothing of nucleation on another material. Its values are calculated, and use a measurement only where they say so. The precursor and the process may never have been tried, and volatility wasn't calculated. * marks an adsorbed species, (g) a gas and (s) a solid. Formulas show which atoms are joined, and no multiple bonds.", "caveat": "In rev-vdW-DF2's tests of this slab with Cl, CO and an adatom, a finer k-mesh than the energies' moved an energy of adsorption by up to 0.01 eV (0.6%), a wider cell (where the site was the same) by 0.007 eV (0.4%), and more held layers by 0.02 eV (1.1%), where the percentages are of those energies' mean size.", "series": ["Thermal ALD on Rh(100) with O2 and then H2, in which the metal's precursor changes", "Thermal ALD on Rh(100) from Rh(acac)(cod), in which the co-reactant changes", "Thermal ALD from Rh(acac)(cod) and O2 and then H2, in which the film or its face changes"], "conditions": "Rh(acac)(cod) at 10 Pa for 2 s, then O2 at 100 Pa for 10 s, then H2 at 100 Pa for 10 s, each followed by 5 s in vacuum.", "method": {"slab": "The slab was cut from the crystal at rev-vdW-DF2's lattice (a = 3.811 Å), and is 7.6 Å thick, with its lowest 60% of atoms held. In rev-vdW-DF2 its surface energy is 14% above that of the lowest face that was tried, (111).", "dft": "Plane-wave PAW DFT in our DFT code. Each adsorbed fragment and each step was calculated alone on a slab about 11 to 14 Å wide. Learned potentials proposed poses and paths, and rev-vdW-DF2 gave the structures and the adsorbates' harmonic vibrations. r²SCAN+rVV10, optB88-vdW and RPBE are single points on those. optB88-vdW is close kin to rev-vdW-DF2, so their agreement shows little. RPBE has no dispersion, and can leave a molecule unbound on those structures, which acts as a false barrier to its landing, so its kinetics means little for bulky precursors.", "network": "The steps were listed by rule: the loss of each ligand, the scissions of small fragments, chosen transfers of H and of ligands, and the ways to volatile products. A step outside that list may be faster. A metal complex or silane that any of our cycles doses is taken only in the pose in which it lands, even where a step makes it on the face. Some have a form that is lower by 0.2 to about 2 eV, so such a step can be far too slow. A larger ligand breaks down only by the one or two routes that a rough search with the learned potential PET-MAD found easiest, and takes H in one order. That choice matters: for one Ru precursor, adding other cycles' carbon fragments cut the growth 7 to 600 times, and the precursor's own deposition thousands of times.", "rates": "Harmonic transition-state theory, on the adsorbates' own modes less a saddle's lowest, with those under 50 cm⁻¹ raised to that, and ideal gases with their full entropy. There's no tunnelling, and equivalent paths count once. Diffusion and a molecule's landing in its adsorbed state are assumed to have no barrier. An atom joins or leaves a solid, with no barrier, as a bare adatom. On a flat face a lone one usually lies well above the solid, so the last ligand may leave more easily at a real step or island. A metal atom can also do so with one of the face's O, as at a kink, and in a further run with one halogen. Either can give etching, which may or may not be real. Where DFT's layers of a compound film's own elements, or of Al or Zn, gather into islands, atoms also pass straight between those and the solids, which can speed etching as well as growth, though a step's values are a lone adatom's. Other atoms first have to leave theirs.", "simulation": "Our own mean-field rate equations, with 15 sites a nm² and nothing fitted to measurements, ran from the clean face for up to 100 cycles. Residues can go on building up for thousands, so even a growth that isn't marked as still changing may later fall, or stop. By-products never return, one with a metal, Si or B but no C or H leaves no faster than its vapour pressure in that functional allows (where it isn't also a reactant, and the calculated solids and 100 Pa of O2 can make it up; RPBE's is often many powers of ten above the others', and can give false etching), and the face keeps its structure. In a cycle, residues stay on top and block the face, and a solid that their chemical potentials favour is only noted. The precursor was also run by itself, on the steps that all its cycles on this face share, and once more with its metal's carbides, nitrides, oxides and phosphides free to grow and one atomic layer of the film within reach. Any carbon of its own can also become graphite, with no barrier, in a third such run, and in no other. In those three its own O, and its N except on a nitride, are crowded as its other fragments are. No other solid has a surface of its own, so the model can miss the growth of an oxide that ends a real window. The cycles ended sooner only where they repeated exactly, or were very slow to integrate. Any others are marked as still changing if their deposit varied by over 5% plus 0.005 atoms a nm² in the last 30, unless they swing. A swing's mean can depend on the time steps. Bare foreign adatoms that are under 1e-20 a site name no solid, unless the face also holds islands of them, or bare carbon chains.", "crowding": "A fragment's binding weakens as in DFT's layers of it, or of one with the same two or more atoms other than H, and steeply beyond the densest, which a small cell can make too sharp for a large ligand. Any other, and NH3, is raised by the layer's spreading pressure times its van der Waals footprint, and if it's volatile by at most its binding. Any attraction in DFT's layers is left out, unless single atoms gather into islands. A gas with a calculated vapour pressure counts as volatile above 1e-4 Pa, a sharp switch that can itself start or stop the growth. Only this cycle's own layers lend their curves, so another cycle on this face may crowd the same fragment differently. A molecule that may lie on top of the layer takes almost no room, so one that evaporates slowly can pile up past a layer. A metal complex's saddle is raised as its reactants are, and any other by the mean of its two sides. There are no hydrogen bonds between unlike species, so NH3 and H2O are hindered too much. In 5678 of our rev-vdW-DF2 calculations of a fragment or a saddle in a layer of another, made after this rule was chosen, the mean rise was 0.52 eV, and 0.80 eV by this rule, whose mean error was 0.50 eV (77% of the rises' mean size). 40% of those layers were of O, CO, Cl or F, and 75% on pure metals. A full layer can jam, since a step's products need their whole size in it, which can give a false lack of growth. Growth can be very sensitive to those sizes: making one residue 7% smaller cut one cycle's a hundredfold, and giving fragments that differ only in H their own sizes, in place of one, moved some onsets by over 200 K, in several functionals alike. The model also assumes that H crowds only H, that bare metal atoms crowd only each other, that a co-reactant's own O, N, halogen, Si, B, Al or Zn species crowd only each other (but for O beside a halide or oxide precursor), and that all the rest crowd each other. In DFT's layers those groups do crowd each other. The assumption stands in for a real layer's defects and for reactions on top of it, so the groups' amounts can add up to more than a real face holds. One further run has a single group. Where a layer was calculated in two cells, and its lone fragment binds more strongly in the wider one than in the narrower, that gain is left out, as is any smaller repulsion."}, "checks_against_measurements": ["This model missed our pass mark against published processes (70% of each outcome right, and temperatures within 50 K, better than guessing their median and 75% in order). So did an earlier version, whose cases guided its changes. It ran at its own doses, on flat faces, and is fitted to no case, but wasn't built blind to any. Growth counted, self-limited or not, at any temperature that the paper tried, unless one foreign solid stayed favoured. The figures are rev-vdW-DF2's. Its new cases are too few for a pass. Of 6 processes that grew the metal, it grew it in 3, but all of those are just old cases with one more dose. In 6 that grew an oxide or a nitride, it grew no metal, but nothing else either. For 7 precursors, its temperatures of decomposition were a mean 219 K from the published ones (42% of the absolute temperature; +162 K with its sign), or 120 K (23%; +40 K) if their carbon can become graphite, against 85 K for guessing their median. Many of the published ones are only upper bounds, and one is disputed. On the old cases, which are no test of the changes, it grew the metal in 19 of the 24 that did (RPBE in 4, and rev-vdW-DF2 in 2 if every adsorbate crowds every other), and wrongly in 3 of the 11 that didn't. It was off by 78 K (16%; +58 K) in 18 lowest reported temperatures of growth, against 47 K for guessing, and by 267 K (50%; +255 K) in 8 of decomposition, or 126 K (24%; +37 K) with graphite, against 86 K. Temperatures outside 50 to 650 °C count as those ends, and without graphite 9 of the 15 precursors didn't decompose below 650 °C. Most of the processes that grew the metal burn the ligands of Ru, Rh or Ir, and none confirms the model's growth from a chloride, or of a silicide or an aluminide.", "The model also missed our pass mark on published processes for Co, Cu, Ni, Pt, W and four nitrides, with no silicide or aluminide among them. They were listed beforehand, but the model was then changed after runs on closely related cycles, and a few weren't calculated. In rev-vdW-DF2 it grew the metal in 13 of 15 that did (7 if every adsorbate crowds every other, and 4 in RPBE), though two of those were only a Cu precursor's own decomposition. The count stayed at 13 until more of nitrogen's steps were added, which made it 14, but that came after these results had been seen, so the gain is no test. It grew the metal in just 2 of 12 more that had been set aside as poorer tests. It grew a conducting nitride in 2 of 10 that did, and only from 450 °C. Of 28 that gave an oxide, another nitride or nothing, it wrongly grew the conductor in 11 (4 with that crowding), and nothing in 14. With O₂ or O₃ as the only co-reactant, all 12 processes of Co, Cu, Ni and W really gave oxides, but it gave the metal in 7. It was off by a mean 122 K (23% of the absolute temperature; +89 K with its sign) in 11 lowest reported temperatures of growth, most of all on the nitrides, against 79 K for guessing their median. In 11 temperatures of decomposition, many only bounds and none on Cu or Ni, it was off by 264 K (51%; +264 K), or 135 K (26%; +84 K) with graphite, against 66 K. Those figures count as 650 °C the 2 that didn't grow below that, and the 7 that didn't decompose (1 with graphite).", "Against the tabulated enthalpies of 26 whole reactions of 12 precursors (halides, carbonyls and RuO₄), for each molecule of precursor, the mean absolute error was 1.57 eV (47% of the mean size) in rev-vdW-DF2, 1.59 (47%) in r²SCAN+rVV10, 1.94 (57%) in optB88-vdW and 1.76 (52%) in RPBE. Every one was too far uphill in every method, so the methods' spread doesn't show this error. VASP repeated three of them in all but RPBE, and was a further 0.05 to 0.36 eV uphill (2% to 13% of the error). In rev-vdW-DF2, 93 differences between them of over 0.3 eV (5.1 on average) were 15% off, and 95% had the right sign. So rev-vdW-DF2 missed our pass mark (0.5 eV and 15%). For 3 that burn two precursors' ligands, the mean absolute error was 5.53 eV (8.9% of the mean size) in rev-vdW-DF2, 4.46 (7.1%) in r²SCAN+rVV10, 5.67 (9.1%) in optB88-vdW and 4.88 (7.8%) in RPBE. So rev-vdW-DF2 missed our pass mark (the same).", "Against 15 barriers of small molecules on Ru, Rh, Ir and NiAl, derived from measurements (three are those of functionals that match molecular beams, one of them RPBE), the mean absolute error was 0.41 eV (46% of the mean size) in rev-vdW-DF2, 0.50 (55%) in r²SCAN+rVV10, 0.35 (39%) in optB88-vdW and 0.16 (18%) in RPBE. On average rev-vdW-DF2 put the 7 from the gas 0.56 eV (77%) too low, the 5 splittings on the surface 0.29 eV (31%) too low and the 3 recombinations 0.28 eV (22%) too high. In rev-vdW-DF2, 29 differences between them of over 0.2 eV (0.87 on average) were 58% off, and 86% had the right sign. So rev-vdW-DF2 missed our pass mark (0.2 eV and 25%, with differences under 50% off and 85% right in sign). RPBE met it. Trends between faces are barely tested. No measured case had a halogen, a precursor or a large ligand, or was on Mo or a silicide.", "Against 9 binding energies of H, O and small molecules on Ru, Rh and Ir, derived from measurements, the mean absolute error was 0.33 eV (29% of the mean size) in rev-vdW-DF2, 0.49 (43%) in r²SCAN+rVV10, 0.33 (29%) in optB88-vdW and 0.29 (25%) in RPBE. In rev-vdW-DF2, all of them were too strong. RPBE's error is mostly that of NH₃ and two alkanes, which it binds too weakly or not at all. In rev-vdW-DF2, 7 differences between them of over 0.2 eV (0.61 on average) were 25% off, and 100% had the right sign. So rev-vdW-DF2 missed our pass mark (0.2 eV and 25%, with differences under 50% off and 85% right in sign). Trends between faces are barely tested. No measured case had a halogen, a precursor or a large ligand, or was on Mo or a compound."], "this_network": {"fragments": 163, "steps": {"with a saddle": 276, "with no saddle on their lowest proposed path": 1, "with an estimated top": 6, "left out for want of a value": 1}, "layers": 12, "left_out": ["RhO(cod)* → RhO* + cod*"]}, "how_steps_are_given": "Each functional's list is the reaction energy and the barrier (electronic, in eV), and log10 of the rate constant per second at 200, 300 and 400 °C. All are for the bare face, and count from reactants that lie apart, so crowding changes them. A rate is the constant times each reactant's coverage, and a landing's is for one site at its dose's pressure. The bonds and the prefactor are rev-vdW-DF2's, and the prefactor goes with the electronic barrier at 300 °C. The lists of fastest steps rank only scissions, chosen transfers and desorption, and not additions or most other reverse steps, which may be faster.", "cycle": {"simulation": "rev-vdW-DF2's at 275 °C", "outcome": "self-limited growth", "its last cycle's balance for each Rh atom, to two figures, without traces but with side reactions, which an endless supply of gas can make huge": "Rh(acac)(cod)(g) + 0.36 H2(g) + 16 O2(g) → Rh(s) + 11 CO2(g) + 2 CO(g) + 9.9 H2O(g)", "route": "One closed route along that cycle's net flows, for one unit of Rh. Others run beside it, so its net reaction needn't be the balance. On balance this route takes up no H2.", "net": {"reaction": "Rh(acac)(cod)(g) + 63/4 O2(g) → Rh(s) + 11 CO2(g) + 2 CO(g) + 19/2 H2O(g)", "electronic energy, and free energy at 200, 300 and 400 °C with each gas at 1 bar, in eV": {"rev-vdW-DF2": [-62.62, -66.48, -67.31, -68.15], "r²SCAN+rVV10": [-61.69, -65.55, -66.38, -67.22], "optB88-vdW": [-62.61, -66.46, -67.29, -68.13], "RPBE": [-62.39, -66.24, -67.07, -67.91]}, "agreement": "The functionals agree on the sign at 300 °C, where they differ by up to 0.93 eV, or 1% of its mean size.", "by_other_methods": {"about": "Enthalpy at 298 K, partly from measurement. The gases and the solid's free atoms are in each method, in Gaussians, with rev-vdW-DF2's vibrations. The atoms condense by their elements' measured enthalpies of sublimation (CRC Handbook, 2000), and a compound forms from its elements in rev-vdW-DF2. It has no spin–orbit coupling, whose lowering of a heavy atom would put deposition further downhill. No rate or simulation uses it. Against the tabulated enthalpies of 12 reductions of gaseous halides and oxides by H₂, the mean absolute error was 0.46 eV (20% of the mean size) in ωB97M-V, 0.55 (23%) in ωB97M(2) and 0.35 (15%) in CCSD(T). So ωB97M-V missed our pass mark (0.5 eV and 15%). On the 26 reactions by which the slabs' methods were checked, the mean absolute error was 0.72 eV (21% of the mean size) in ωB97M-V, 0.85 (25%) in ωB97M(2) and 0.32 (9.4%) in CCSD(T). On the 3 that burn ligands, the mean absolute error was 1.68 eV (2.7% of the mean size) in ωB97M-V, 1.68 (2.7%) in ωB97M(2) and 0.32 (2.1%) in CCSD(T) (on the 1 that gave a value). No scored case had Rh or Ir.", "enthalpy_at_25_°C_eV": {"CCSD(T)": -67.88, "ωB97M-V": -66.78, "ωB97M(2)": -66.61}}}, "doses": [{"dose": "Rh(acac)(cod)", "sum": "Rh(acac)(cod)(g) → Rh(s) + CCHCCCHCHCC* + 2 CO(g) + 8 H2(g) + 3 C*", "steps": [{"step": "Rh(acac)(cod)(g) → Rh(acac)(cod)*", "rev-vdW-DF2": [-3.26, 0.0, 3.7, 3.6, 3.6], "r²SCAN+rVV10": [-4.0, 0.0, 3.7, 3.6, 3.6], "optB88-vdW": [-3.23, 0.0, 3.7, 3.6, 3.6], "RPBE": [0.02, 0.02, -2.8, -2.8, -2.7]}, {"step": "Rh(acac)(cod)* → Rh(CH3C(O)CHC(CH2)O)(cod)* + H*", "rev-vdW-DF2": [-0.3, 0.57, 8.0, 8.7, 9.3], "r²SCAN+rVV10": [-0.35, 0.49, 8.8, 9.4, 9.9], "optB88-vdW": [-0.28, 0.64, 7.2, 8.1, 8.7], "RPBE": [-0.33, 0.88, 4.7, 6.0, 7.0], "bonds_at_the_saddle": "C–H 1.48 Å", "log10_prefactor": 13.7}, {"step": "Rh(CH3C(O)CHC(CH2)O)(cod)* → Rh(cod)* + CH3C(O)CHC(CH2)O*", "rev-vdW-DF2": [-0.42, 0.41, 8.1, 8.9, 9.4], "r²SCAN+rVV10": [-0.43, 0.39, 8.3, 9.0, 9.6], "optB88-vdW": [-0.4, 0.42, 7.9, 8.7, 9.3], "RPBE": [-0.56, 0.48, 7.3, 8.2, 8.9], "bonds_at_the_saddle": "Rh–O 2.60 Å", "log10_prefactor": 12.4}, {"step": "Rh(cod)* → Rh(cyclo[CCH2CH2CHCHCH2CH2CH])* + H*", "rev-vdW-DF2": [-0.18, 0.39, 10.0, 10.3, 10.5], "r²SCAN+rVV10": [-0.38, 0.24, 11.6, 11.6, 11.7], "optB88-vdW": [0.01, 0.59, 7.9, 8.6, 9.1], "RPBE": [0.41, 0.97, 3.8, 5.2, 6.2], "bonds_at_the_saddle": "C–H 1.44 Å", "log10_prefactor": 13.7}, {"step": "Rh(cyclo[CCH2CH2CHCHCH2CH2CH])* → Rh* + cyclo[CCH2CH2CHCHCH2CH2CH]*", "rev-vdW-DF2": [0.19, 1.6, 3.7, 5.1], "r²SCAN+rVV10": [0.12, 1.14, 1.8, 3.9, 5.3], "optB88-vdW": [0.19, 1.1, 2.3, 4.3, 5.6], "RPBE": [0.47, 1.44, -1.3, 1.3, 3.1], "bonds_at_the_saddle": "Rh–C 2.63 Å", "log10_prefactor": 13.9}, {"step": "cyclo[CCH2CH2CHCHCH2CH2CH]* → cyclo[CCH2CH2CHCHCH2CHCH]* + H*", "rev-vdW-DF2": [-0.59, 0.08, 12.9, 12.9, 12.9], "r²SCAN+rVV10": [-0.67, 0.03, 13.0, 13.1, 13.1], "optB88-vdW": [-0.52, 0.16, 12.0, 12.2, 12.3], "RPBE": [-0.45, 0.19, 11.7, 11.9, 12.0], "bonds_at_the_saddle": "C–H 1.37 Å", "log10_prefactor": 13.6}, {"step": "cyclo[CCH2CH2CHCHCH2CHCH]* → cyclo[CCH2CH2CHCCH2CHCH]* + H*", "rev-vdW-DF2": [-0.23, 0.29, 11.1, 11.5, 11.7], "r²SCAN+rVV10": [-0.29, 0.28, 11.2, 11.5, 11.8], "optB88-vdW": [-0.19, 0.34, 10.6, 11.0, 11.4], "RPBE": [-0.14, 0.37, 10.3, 10.8, 11.2], "bonds_at_the_saddle": "C–H 1.59 Å", "log10_prefactor": 14.0}, {"step": "cyclo[CCH2CH2CHCCH2CHCH]* → cyclo[CCH2CHCHCCH2CHCH]* + H*", "rev-vdW-DF2": [-0.2, 0.37, 10.1, 10.6, 10.9], "r²SCAN+rVV10": [-0.26, 0.35, 10.3, 10.7, 11.0], "optB88-vdW": [-0.15, 0.45, 9.3, 9.9, 10.3], "RPBE": [0.0, 0.55, 8.2, 9.0, 9.5], "bonds_at_the_saddle": "C–H 1.39 Å", "log10_prefactor": 13.8}, {"step": "cyclo[CCH2CHCHCCH2CHCH]* → cyclo[CCH2CHCHCCHCHCH]* + H*", "rev-vdW-DF2": [-0.11, 0.54, 8.7, 9.5, 10.0], "r²SCAN+rVV10": [-0.18, 0.53, 8.9, 9.6, 10.1], "optB88-vdW": [-0.05, 0.62, 7.8, 8.7, 9.4], "RPBE": [-0.03, 0.63, 7.8, 8.7, 9.4], "bonds_at_the_saddle": "C–H 1.57 Å", "log10_prefactor": 14.2}, {"step": "cyclo[CCH2CHCHCCHCHCH]* → cyclo[CCHCHCHCCHCHCH]* + H*", "rev-vdW-DF2": [-0.14, 0.51, 9.0, 9.7, 10.2], "r²SCAN+rVV10": [-0.2, 0.5, 9.1, 9.8, 10.3], "optB88-vdW": [-0.08, 0.59, 8.1, 9.0, 9.6], "RPBE": [-0.05, 0.6, 8.0, 8.9, 9.5], "bonds_at_the_saddle": "C–H 1.55 Å", "log10_prefactor": 14.2}, {"step": "cyclo[CCHCHCHCCHCHCH]* → CHCHCCHCHCHCCH*", "rev-vdW-DF2": [-1.27, 0.71, 6.2, 7.5, 8.4], "r²SCAN+rVV10": [-1.43, 0.74, 5.9, 7.2, 8.1], "optB88-vdW": [-1.28, 0.74, 5.9, 7.2, 8.2], "RPBE": [-1.23, 0.77, 5.6, 7.0, 7.9], "bonds_at_the_saddle": "C–C 1.92 Å", "log10_prefactor": 13.8}, {"step": "CH3C(O)CHC(CH2)O* → CH2C(O)CHC(CH2)O* + H*", "rev-vdW-DF2": [-0.44, 0.26, 11.3, 11.6, 11.8], "r²SCAN+rVV10": [-0.57, 0.2, 12.0, 12.2, 12.3], "optB88-vdW": [-0.39, 0.34, 10.5, 10.9, 11.2], "RPBE": [-0.29, 0.38, 10.1, 10.6, 10.9], "bonds_at_the_saddle": "C–H 1.41 Å", "log10_prefactor": 13.9}, {"step": "CH2C(O)CHC(CH2)O* → CH2C(O)CHC(CH)O* + H*", "rev-vdW-DF2": [0.24, 0.77, 6.3, 7.6, 8.4], "r²SCAN+rVV10": [0.24, 0.81, 6.0, 7.2, 8.1], "optB88-vdW": [0.32, 0.86, 5.4, 6.8, 7.8], "RPBE": [0.25, 0.78, 6.3, 7.5, 8.4], "bonds_at_the_saddle": "C–H 1.61 Å", "log10_prefactor": 14.3}, {"step": "CHCHCCHCHCHCCH* → CHCHCCHCHCHCC* + H*", "rev-vdW-DF2": [0.21, 0.85, 5.4, 6.8, 7.8], "r²SCAN+rVV10": [0.11, 0.8, 5.8, 7.1, 8.1], "optB88-vdW": [0.27, 0.91, 4.7, 6.2, 7.3], "RPBE": [0.27, 0.9, 4.8, 6.3, 7.4], "bonds_at_the_saddle": "C–H 1.58 Å", "log10_prefactor": 14.2}, {"step": "CH2C(O)CHC(CH)O* → CH2C(O)CHC(C)O* + H*", "rev-vdW-DF2": [-0.04, 0.64, 8.2, 9.2, 9.9], "r²SCAN+rVV10": [-0.04, 0.69, 7.6, 8.7, 9.5], "optB88-vdW": [0.03, 0.71, 7.4, 8.6, 9.4], "RPBE": [-0.2, 0.48, 9.8, 10.6, 11.1], "bonds_at_the_saddle": "C–H 1.42 Å", "log10_prefactor": 14.8}, {"step": "CHCHCCHCHCHCC* → CHCHCCCHCHCC* + H*", "rev-vdW-DF2": [0.24, 1.15, 3.4, 5.3, 6.6], "r²SCAN+rVV10": [0.26, 1.25, 2.4, 4.4, 5.9], "optB88-vdW": [0.28, 1.19, 2.9, 4.9, 6.3], "RPBE": [0.16, 1.03, 4.7, 6.3, 7.5], "bonds_at_the_saddle": "C–H 1.49 Å", "log10_prefactor": 15.4}, {"step": "CH2C(O)CHC(C)O* → CH2C(O)CHCO* + C*", "rev-vdW-DF2": [-1.03, 0.89, 4.2, 5.8, 6.9], "r²SCAN+rVV10": [-1.3, 0.89, 4.2, 5.8, 6.9], "optB88-vdW": [-0.93, 0.95, 3.6, 5.3, 6.5], "RPBE": [-0.67, 1.0, 3.0, 4.8, 6.1], "bonds_at_the_saddle": "C–C 1.82 Å", "log10_prefactor": 13.6}, {"step": "CHCHCCCHCHCC* → CCHCCCHCHCC* + H*", "rev-vdW-DF2": [0.1, 0.7, 6.9, 8.1, 8.9], "r²SCAN+rVV10": [0.02, 0.66, 7.3, 8.4, 9.1], "optB88-vdW": [0.21, 0.78, 6.1, 7.3, 8.2], "RPBE": [0.15, 0.74, 6.5, 7.7, 8.5], "bonds_at_the_saddle": "C–H 1.59 Å", "log10_prefactor": 14.2}, {"step": "CH2C(O)CHCO* → CHC(O)CHCO* + H*", "rev-vdW-DF2": [0.38, 0.96, 4.5, 6.1, 7.2], "r²SCAN+rVV10": [0.39, 1.02, 3.9, 5.6, 6.7], "optB88-vdW": [0.45, 1.05, 3.6, 5.3, 6.5], "RPBE": [0.35, 0.94, 4.8, 6.3, 7.3], "bonds_at_the_saddle": "C–H 1.59 Å", "log10_prefactor": 14.5}, {"step": "CHC(O)CHCO* → CC(O)CHCO* + H*", "rev-vdW-DF2": [0.04, 0.68, 7.7, 8.8, 9.6], "r²SCAN+rVV10": [0.02, 0.72, 7.3, 8.5, 9.3], "optB88-vdW": [0.1, 0.74, 7.0, 8.3, 9.1], "RPBE": [-0.12, 0.53, 9.3, 10.1, 10.7], "bonds_at_the_saddle": "C–H 1.46 Å", "log10_prefactor": 14.8}, {"step": "CC(O)CHCO* → OCCHCO* + C*", "rev-vdW-DF2": [-0.56, 0.8, 5.5, 7.0, 8.0], "r²SCAN+rVV10": [-0.67, 0.82, 5.3, 6.8, 7.9], "optB88-vdW": [-0.52, 0.84, 5.2, 6.7, 7.8], "RPBE": [-0.46, 0.9, 4.5, 6.1, 7.3], "bonds_at_the_saddle": "C–C 2.14 Å", "log10_prefactor": 14.0}, {"step": "OCCHCO* → CHCO* + CO*", "rev-vdW-DF2": [-0.97, 0.23, 11.4, 11.8, 12.1], "r²SCAN+rVV10": [-0.96, 0.31, 10.6, 11.2, 11.5], "optB88-vdW": [-0.96, 0.26, 11.1, 11.6, 11.9], "RPBE": [-1.18, 0.07, 13.0, 13.1, 13.1], "bonds_at_the_saddle": "C–C 1.78 Å", "log10_prefactor": 13.9}, {"step": "CHCO* → CO* + CH*", "rev-vdW-DF2": [-1.21, 0.3, 10.0, 10.5, 10.9], "r²SCAN+rVV10": [-1.34, 0.27, 10.3, 10.7, 11.1], "optB88-vdW": [-1.17, 0.36, 9.4, 10.0, 10.4], "RPBE": [-1.23, 0.3, 10.0, 10.5, 10.8], "bonds_at_the_saddle": "C–C 1.59 Å", "log10_prefactor": 13.1}, {"step": "CO* → CO(g)", "times": "2", "rev-vdW-DF2": [2.12, 2.12, -6.1, -2.3, 0.3], "r²SCAN+rVV10": [2.33, 2.33, -8.4, -4.2, -1.3], "optB88-vdW": [2.06, 2.06, -5.5, -1.8, 0.7], "RPBE": [1.66, 1.66, -1.3, 1.7, 3.7], "log10_prefactor": 16.3}, {"step": "CH* → C* + H*", "rev-vdW-DF2": [-0.2, 0.64, 7.6, 8.6, 9.3], "r²SCAN+rVV10": [-0.31, 0.61, 8.0, 9.0, 9.6], "optB88-vdW": [-0.14, 0.74, 6.7, 7.8, 8.7], "RPBE": [-0.11, 0.73, 6.7, 7.9, 8.7], "bonds_at_the_saddle": "C–H 1.39 Å", "log10_prefactor": 14.3}, {"step": "2 H* → H2*, with no saddle by assumption", "times": "8", "note": "Many starts of H2* fell apart as they relaxed on the learned potential PET-MAD, so the simulation lets it split and rejoin with no saddle, beside any path that has one. DFT didn't test that.", "reaction_energy_eV": {"rev-vdW-DF2": 0.99, "r²SCAN+rVV10": 1.2, "optB88-vdW": 0.89, "RPBE": 0.8}}, {"step": "H2* → H2(g)", "times": "8", "rev-vdW-DF2": [0.05, 0.05, 11.3, 11.2, 11.2], "r²SCAN+rVV10": [0.08, 0.08, 11.0, 11.0, 11.0], "optB88-vdW": [0.07, 0.07, 11.1, 11.1, 11.1], "RPBE": [-0.05, 0.0, 12.4, 12.1, 11.9], "log10_prefactor": 11.7}, {"step": "Rh* → Rh(s)", "reaction_energy_eV": {"rev-vdW-DF2": -0.83, "r²SCAN+rVV10": -0.84, "optB88-vdW": -0.76, "RPBE": -0.67}}]}, {"dose": "O2", "sum": "CCHCCCHCHCC* + 63/4 O2(g) + 3 C* → 11 CO2(g) + 3/2 H2O(g) + 8 O*", "steps": [{"step": "CCHCCCHCHCC* → CCCHCHCC* + CHC*", "rev-vdW-DF2": [-0.42, 1.05, 2.8, 4.7, 6.0], "r²SCAN+rVV10": [-0.63, 1.02, 3.0, 4.9, 6.2], "optB88-vdW": [-0.35, 1.09, 2.3, 4.3, 5.7], "RPBE": [-0.27, 1.05, 2.8, 4.7, 6.0], "bonds_at_the_saddle": "C–C 1.93 Å", "log10_prefactor": 13.9}, {"step": "CCCHCHCC* → CCHCHCC* + C*", "rev-vdW-DF2": [-0.12, 1.32, 0.1, 2.5, 4.2], "r²SCAN+rVV10": [-0.11, 1.41, -0.8, 1.7, 3.5], "optB88-vdW": [-0.09, 1.33, 0.0, 2.4, 4.1], "RPBE": [-0.21, 1.23, 1.1, 3.3, 4.9], "bonds_at_the_saddle": "C–C 1.92 Å", "log10_prefactor": 14.1}, {"step": "O2(g) → O2*", "times": "63/4", "rev-vdW-DF2": [-1.94, 0.0, 5.2, 5.1, 5.1], "r²SCAN+rVV10": [-1.91, 0.0, 5.2, 5.1, 5.1], "optB88-vdW": [-1.97, 0.0, 5.2, 5.1, 5.1], "RPBE": [-1.27, 0.0, 5.2, 5.1, 5.1]}, {"step": "O2* → 2 O*, with no saddle by assumption", "times": "63/4", "note": "Many starts of O2* fell apart as they relaxed on the learned potential PET-MAD, so the simulation lets it split and rejoin with no saddle, beside any path that has one. DFT didn't test that.", "reaction_energy_eV": {"rev-vdW-DF2": -2.43, "r²SCAN+rVV10": -2.73, "optB88-vdW": -2.43, "RPBE": -2.09}}, {"step": "CCHCHCC* + O* → CCCHCHCO*", "rev-vdW-DF2": [-0.48, 0.68, 4.1, 5.3, 6.2], "r²SCAN+rVV10": [-0.54, 0.72, 3.7, 5.0, 6.0], "optB88-vdW": [-0.45, 0.68, 4.1, 5.3, 6.2], "RPBE": [-0.42, 0.78, 3.0, 4.4, 5.5], "bonds_at_the_saddle": "C–O 2.09 Å", "log10_prefactor": 11.3}, {"step": "CCCHCHCO* → CHCHCC* + CO*", "rev-vdW-DF2": [-0.46, 0.58, 8.0, 9.0, 9.8], "r²SCAN+rVV10": [-0.45, 0.66, 7.1, 8.4, 9.2], "optB88-vdW": [-0.5, 0.56, 8.1, 9.2, 9.9], "RPBE": [-0.72, 0.33, 10.6, 11.2, 11.7], "bonds_at_the_saddle": "C–C 1.75 Å", "log10_prefactor": 14.1}, {"step": "CHCHCC* + O* → CCCHCHO*", "rev-vdW-DF2": [0.15, 1.35, -2.2, 0.4, 2.1], "r²SCAN+rVV10": [0.25, 1.5, -3.7, -0.9, 1.1], "optB88-vdW": [0.12, 1.3, -1.5, 0.9, 2.6], "RPBE": [0.0, 1.3, -1.6, 0.8, 2.5], "bonds_at_the_saddle": "C–O 2.28 Å", "log10_prefactor": 12.3}, {"step": "CCCHCHO* → CCCHCO* + H*", "rev-vdW-DF2": [0.0, 0.64, 7.8, 8.8, 9.5], "r²SCAN+rVV10": [-0.02, 0.6, 8.2, 9.1, 9.8], "optB88-vdW": [0.06, 0.7, 7.1, 8.2, 9.0], "RPBE": [-0.05, 0.67, 7.5, 8.5, 9.3], "bonds_at_the_saddle": "C–H 1.55 Å", "log10_prefactor": 14.4}, {"step": "CCCHCO* → CHCC* + CO*", "rev-vdW-DF2": [-0.37, 0.5, 7.9, 8.8, 9.4], "r²SCAN+rVV10": [-0.46, 0.49, 8.0, 8.9, 9.5], "optB88-vdW": [-0.35, 0.53, 7.6, 8.5, 9.2], "RPBE": [-0.41, 0.49, 8.0, 8.9, 9.5], "bonds_at_the_saddle": "C–C 1.87 Å", "log10_prefactor": 13.2}, {"step": "CHCC* + O* → CCCHO*", "rev-vdW-DF2": [-0.5, 0.77, 3.8, 5.2, 6.3], "r²SCAN+rVV10": [-0.46, 0.92, 2.2, 4.0, 5.2], "optB88-vdW": [-0.54, 0.68, 4.7, 6.0, 7.0], "RPBE": [-0.6, 0.68, 4.7, 6.0, 7.0], "bonds_at_the_saddle": "C–O 2.13 Å", "log10_prefactor": 12.1}, {"step": "CCCHO* → CCCO* + H*", "rev-vdW-DF2": [0.11, 0.97, 5.5, 7.1, 8.2], "r²SCAN+rVV10": [0.14, 1.11, 4.1, 5.9, 7.2], "optB88-vdW": [0.1, 0.98, 5.4, 7.0, 8.1], "RPBE": [-0.15, 0.71, 8.3, 9.4, 10.2], "bonds_at_the_saddle": "C–H 1.41 Å", "log10_prefactor": 15.6}, {"step": "CCCO* → C2* + CO*", "rev-vdW-DF2": [-0.39, 0.63, 7.0, 8.1, 8.9], "r²SCAN+rVV10": [-0.52, 0.61, 7.2, 8.3, 9.1], "optB88-vdW": [-0.42, 0.6, 7.3, 8.3, 9.1], "RPBE": [-0.35, 0.63, 7.0, 8.1, 8.9], "bonds_at_the_saddle": "C–C 2.01 Å", "log10_prefactor": 13.6}, {"step": "CHC* + O* → C2* + OH*", "rev-vdW-DF2": [0.81, 1.2, 0.8, 2.8, 4.2], "r²SCAN+rVV10": [0.76, 1.28, -0.1, 2.1, 3.6], "optB88-vdW": [0.76, 1.23, 0.5, 2.5, 4.0], "RPBE": [0.73, 1.21, 0.7, 2.7, 4.2], "bonds_at_the_saddle": "C–H 1.35 Å, H–O 1.28 Å", "log10_prefactor": 13.4}, {"step": "C2* + O* → CCO*", "times": "2", "rev-vdW-DF2": [-1.03, 1.5, -3.6, -0.9, 1.0], "r²SCAN+rVV10": [-0.8, 1.73, -6.1, -2.9, -0.7], "optB88-vdW": [-1.02, 1.52, -3.9, -1.1, 0.8], "RPBE": [-1.4, 1.43, -2.9, -0.3, 1.6], "bonds_at_the_saddle": "C–O 1.90 Å", "log10_prefactor": 12.3}, {"step": "CCO* → CO* + C*", "times": "2", "rev-vdW-DF2": [-1.09, 0.42, 8.6, 9.3, 9.8], "r²SCAN+rVV10": [-1.26, 0.38, 9.1, 9.7, 10.1], "optB88-vdW": [-1.02, 0.51, 7.6, 8.5, 9.1], "RPBE": [-0.99, 0.48, 8.0, 8.8, 9.4], "bonds_at_the_saddle": "C–C 1.69 Å", "log10_prefactor": 13.0}, {"step": "2 OH* → H2O* + O*", "times": "3/2", "rev-vdW-DF2": [0.34, 0.34, 9.6, 10.1, 10.4], "r²SCAN+rVV10": [0.41, 0.41, 8.8, 9.4, 9.9], "optB88-vdW": [0.37, 0.37, 9.5, 10.0, 10.3], "RPBE": [0.29, 0.29, 9.6, 10.1, 10.4], "bonds_at_the_saddle": "O–H 1.03 Å, H–O 1.56 Å", "log10_prefactor": 13.1}, {"step": "H2O* → H2O(g)", "times": "3/2", "rev-vdW-DF2": [0.52, 0.52, 9.7, 10.5, 11.0], "r²SCAN+rVV10": [0.65, 0.65, 8.3, 9.3, 10.0], "optB88-vdW": [0.53, 0.53, 9.6, 10.4, 10.9], "RPBE": [0.12, 0.12, 13.0, 13.1, 13.1], "log10_prefactor": 15.0}, {"step": "C* + O* → CO*", "times": "6", "rev-vdW-DF2": [-0.24, 1.76, -6.1, -2.8, -0.5], "r²SCAN+rVV10": [-0.05, 1.95, -8.1, -4.5, -2.0], "optB88-vdW": [-0.37, 1.76, -6.1, -2.8, -0.5], "RPBE": [-0.64, 1.67, -5.1, -2.0, 0.2], "bonds_at_the_saddle": "C–O 1.87 Å", "log10_prefactor": 12.6}, {"step": "CO* + O* → CO2*", "times": "11", "rev-vdW-DF2": [0.68, 0.94, 2.1, 3.9, 5.1], "r²SCAN+rVV10": [0.67, 1.07, 0.8, 2.8, 4.1], "optB88-vdW": [0.71, 0.95, 2.0, 3.8, 5.0], "RPBE": [0.76, 0.96, 2.0, 3.7, 5.0], "bonds_at_the_saddle": "O–C 1.75 Å", "log10_prefactor": 12.1}, {"step": "CO2* → CO2(g)", "times": "11", "rev-vdW-DF2": [0.43, 0.43, 11.8, 12.6, 13.1], "r²SCAN+rVV10": [0.75, 0.75, 8.4, 9.8, 10.7], "optB88-vdW": [0.4, 0.4, 12.2, 12.9, 13.1], "RPBE": [-0.47, 0.0, 13.0, 13.1, 13.1], "log10_prefactor": 16.4}, {"step": "H* + O* → OH*", "times": "2", "rev-vdW-DF2": [-0.03, 0.83, 4.2, 5.7, 6.7], "r²SCAN+rVV10": [0.03, 0.97, 2.7, 4.4, 5.6], "optB88-vdW": [-0.06, 0.85, 3.9, 5.5, 6.5], "RPBE": [-0.17, 0.78, 4.7, 6.1, 7.1], "bonds_at_the_saddle": "O–H 1.44 Å", "log10_prefactor": 13.0}]}, {"dose": "H2", "sum": "8 H2(g) + 8 O* → 8 H2O(g)", "steps": [{"step": "H2(g) → H2*", "times": "8", "rev-vdW-DF2": [-0.05, 0.0, 5.8, 5.7, 5.7], "r²SCAN+rVV10": [-0.08, 0.0, 5.8, 5.7, 5.7], "optB88-vdW": [-0.07, 0.0, 5.8, 5.7, 5.7], "RPBE": [0.05, 0.05, 5.8, 5.7, 5.7]}, {"step": "H2* → 2 H*, with no saddle by assumption", "times": "8", "note": "Many starts of H2* fell apart as they relaxed on the learned potential PET-MAD, so the simulation lets it split and rejoin with no saddle, beside any path that has one. DFT didn't test that.", "reaction_energy_eV": {"rev-vdW-DF2": -0.99, "r²SCAN+rVV10": -1.2, "optB88-vdW": -0.89, "RPBE": -0.8}}, {"step": "H* + O* → OH*", "times": "16", "values": "as above"}, {"step": "2 OH* → H2O* + O*", "times": "8", "values": "as above"}, {"step": "H2O* → H2O(g)", "times": "8", "values": "as above"}]}]}, "competing_reactions": {"fastest_steps_of_each_reactant_and_ligand": {"Rh(acac)(cod)*": [{"step": "Rh(acac)(cod)* → Rh(cyclo[CCH2CH2CHCHCH2CH2CH])(acac)* + H*", "rev-vdW-DF2": [-0.65, 0.1, 12.7, 12.8, 12.8], "r²SCAN+rVV10": [-0.77, 0.08, 13.0, 12.9, 12.9], "optB88-vdW": [-0.56, 0.17, 12.0, 12.2, 12.3], "RPBE": [-0.36, 0.21, 11.6, 11.8, 11.9], "bonds_at_the_saddle": "C–H 1.44 Å", "log10_prefactor": 13.6}, {"step": "Rh(acac)(cod)* → Rh(cyclo[CH2CH2CHCHCH2CHCHCH])(acac)* + H*", "rev-vdW-DF2": [-0.25, 0.5, 8.8, 9.5, 10.0], "r²SCAN+rVV10": [-0.38, 0.47, 9.1, 9.7, 10.2], "optB88-vdW": [-0.12, 0.6, 7.7, 8.6, 9.2], "RPBE": [0.14, 0.79, 5.8, 7.0, 7.9], "bonds_at_the_saddle": "C–H 1.50 Å", "log10_prefactor": 13.9}, {"step": "Rh(acac)(cod)* + O* → Rh(cyclo[CCH2CH2CHCHCH2CH2CH])(acac)* + OH*", "rev-vdW-DF2": [-0.68, 0.46, 8.5, 9.2, 9.6], "r²SCAN+rVV10": [-0.75, 0.54, 7.7, 8.5, 9.1], "optB88-vdW": [-0.62, 0.51, 8.0, 8.8, 9.3], "RPBE": [-0.53, 0.56, 7.4, 8.3, 8.9], "bonds_at_the_saddle": "C–H 1.35 Å, H–O 1.41 Å", "log10_prefactor": 13.2}, {"step": "Rh(acac)(cod)* → Rh(acac)(cod)(g)", "rev-vdW-DF2": [3.26, 3.26, -15.6, -9.4, -5.1], "r²SCAN+rVV10": [4.0, 4.0, -23.5, -15.9, -10.7], "optB88-vdW": [3.23, 3.23, -15.3, -9.2, -4.9], "RPBE": [-0.02, 0.0, 13.0, 13.1, 13.1], "log10_prefactor": 19.3}], "O2*": [{"step": "O2* → 2 O*", "rev-vdW-DF2": [-2.43, 0.05, 12.0, 12.1, 12.1], "r²SCAN+rVV10": [-2.73, 0.03, 12.1, 12.2, 12.2], "optB88-vdW": [-2.43, 0.04, 12.0, 12.1, 12.1], "RPBE": [-2.09, 0.08, 11.7, 11.8, 11.9], "bonds_at_the_saddle": "O–O 1.38 Å", "log10_prefactor": 12.5}, {"step": "O2* → O2(g)", "rev-vdW-DF2": [1.94, 1.94, -3.6, -0.2, 2.2], "r²SCAN+rVV10": [1.91, 1.91, -3.3, 0.1, 2.5], "optB88-vdW": [1.97, 1.97, -4.0, -0.4, 2.0], "RPBE": [1.27, 1.27, 3.4, 5.7, 7.2], "log10_prefactor": 16.9}], "H2*": [{"step": "H2* → 2 H*", "note": "Its lowest proposed path had no saddle. Any further barrier is the height of a pose on that path over the lowest one.", "rev-vdW-DF2": [-0.99, 0.01, 12.6, 12.7, 12.8], "r²SCAN+rVV10": [-1.2, 0.03, 12.4, 12.5, 12.6], "optB88-vdW": [-0.89, 0.01, 12.6, 12.7, 12.8], "RPBE": [-0.8, 0.0, 13.0, 13.1, 13.1], "log10_prefactor": 12.8}, {"step": "H2* → H2(g)", "values": "as above"}], "acac*": [{"step": "acac* → CH3C(O)CHC(CH2)O* + H*", "rev-vdW-DF2": [-0.43, 0.29, 10.1, 10.4, 10.6], "r²SCAN+rVV10": [-0.61, 0.18, 11.2, 11.3, 11.4], "optB88-vdW": [-0.36, 0.39, 9.0, 9.5, 9.8], "RPBE": [-0.03, 0.65, 6.2, 7.2, 7.9], "bonds_at_the_saddle": "C–H 1.43 Å", "log10_prefactor": 12.9}, {"step": "acac* + O* → CH3C(O)CHC(CH2)O* + OH*", "rev-vdW-DF2": [-0.46, 0.86, 4.3, 5.6, 6.6], "r²SCAN+rVV10": [-0.58, 0.91, 3.8, 5.2, 6.2], "optB88-vdW": [-0.43, 0.87, 4.2, 5.6, 6.6], "RPBE": [-0.2, 0.94, 3.4, 4.9, 6.0], "bonds_at_the_saddle": "C–H 1.41 Å, H–O 1.20 Å", "log10_prefactor": 13.2}], "cod*": [{"step": "cod* → cyclo[CH2CH2CHCHCH2CHCHCH]* + H*", "rev-vdW-DF2": [-0.54, 0.13, 12.2, 12.3, 12.3], "r²SCAN+rVV10": [-0.64, 0.08, 12.7, 12.7, 12.7], "optB88-vdW": [-0.49, 0.21, 11.4, 11.6, 11.8], "RPBE": [-0.41, 0.23, 11.1, 11.4, 11.6], "bonds_at_the_saddle": "C–H 1.36 Å", "log10_prefactor": 13.4}, {"step": "cod* → cyclo[CCH2CH2CHCHCH2CH2CH]* + H*", "rev-vdW-DF2": [-0.37, 0.37, 10.5, 10.9, 11.1], "r²SCAN+rVV10": [-0.52, 0.25, 11.7, 11.9, 12.0], "optB88-vdW": [-0.24, 0.53, 8.7, 9.4, 9.9], "RPBE": [-0.18, 0.58, 8.2, 9.0, 9.5], "bonds_at_the_saddle": "C–H 1.48 Å", "log10_prefactor": 14.1}, {"step": "cod* + O* → cyclo[CCH2CH2CHCHCH2CH2CH]* + OH*", "rev-vdW-DF2": [-0.4, 0.88, 4.3, 5.7, 6.7], "r²SCAN+rVV10": [-0.5, 0.95, 3.5, 5.1, 6.2], "optB88-vdW": [-0.3, 0.93, 3.8, 5.3, 6.4], "RPBE": [-0.35, 0.92, 3.8, 5.3, 6.4], "bonds_at_the_saddle": "C–H 1.38 Å, H–O 1.25 Å", "log10_prefactor": 13.4}, {"step": "cod* → cod(g)", "rev-vdW-DF2": [2.36, 2.36, -7.3, -2.9, 0.2], "r²SCAN+rVV10": [2.82, 2.82, -12.2, -6.9, -3.2], "optB88-vdW": [2.28, 2.28, -6.4, -2.1, 0.9], "RPBE": [0.3, 0.3, 13.0, 13.1, 13.1], "log10_prefactor": 17.9}]}, "the_precursor_alone": {"about": "One dose and purge of the precursor on the clean face at 400 °C, in rev-vdW-DF2's simulation.", "gases_given_off_less_taken_up_per_nm2": {"H2(g)": 8.9, "CO(g)": 2.0, "Rh(acac)(cod)(g)": -1.0}, "left_on_each_nm2": {"C*": 6.4, "CCCHCHCC*": 0.74, "CCHCHCC*": 0.068}, "one_of_its_routes": "Rh(acac)(cod)(g) → Rh(s) + CCCHCHCC* + 2 CO(g) + 17/2 H2(g) + 5 C*", "steps": [{"step": "Rh(acac)(cod)(g) → Rh(acac)(cod)*", "values": "as above"}, {"step": "Rh(acac)(cod)* → Rh(cod)* + acac*", "rev-vdW-DF2": [-0.29, 0.53, 7.5, 8.6, 9.3], "r²SCAN+rVV10": [-0.17, 0.67, 6.0, 7.3, 8.2], "optB88-vdW": [-0.32, 0.43, 8.6, 9.5, 10.1], "RPBE": [-0.85, 0.0, 13.0, 13.1, 13.1], "bonds_at_the_saddle": "Rh–O 3.32 Å", "log10_prefactor": 13.2}, {"step": "Rh(cod)* → Rh(cyclo[CCH2CH2CHCHCH2CH2CH])* + H*", "values": "as above"}, {"step": "Rh(cyclo[CCH2CH2CHCHCH2CH2CH])* → Rh* + cyclo[CCH2CH2CHCHCH2CH2CH]*", "values": "as above"}, {"step": "cyclo[CCH2CH2CHCHCH2CH2CH]* → cyclo[CCH2CH2CHCHCH2CHCH]* + H*", "values": "as above"}, {"step": "cyclo[CCH2CH2CHCHCH2CHCH]* → cyclo[CCH2CH2CHCCH2CHCH]* + H*", "values": "as above"}, {"step": "cyclo[CCH2CH2CHCCH2CHCH]* → cyclo[CCH2CHCHCCH2CHCH]* + H*", "values": "as above"}, {"step": "cyclo[CCH2CHCHCCH2CHCH]* → cyclo[CCH2CHCHCCHCHCH]* + H*", "values": "as above"}, {"step": "cyclo[CCH2CHCHCCHCHCH]* → cyclo[CCHCHCHCCHCHCH]* + H*", "values": "as above"}, {"step": "cyclo[CCHCHCHCCHCHCH]* → CHCHCCHCHCHCCH*", "values": "as above"}, {"step": "acac* → CH3C(O)CHC(CH2)O* + H*", "values": "as above"}, {"step": "CH3C(O)CHC(CH2)O* → CH2C(O)CHC(CH2)O* + H*", "values": "as above"}, {"step": "CH2C(O)CHC(CH2)O* → CH2C(O)CHC(CH)O* + H*", "values": "as above"}, {"step": "CHCHCCHCHCHCCH* → CHCHCCHCHCHCC* + H*", "values": "as above"}, {"step": "CH2C(O)CHC(CH)O* → CH2C(O)CHC(C)O* + H*", "values": "as above"}, {"step": "CHCHCCHCHCHCC* → CHCCHCHCHCC* + CH*", "rev-vdW-DF2": [-0.53, 1.17, 2.0, 4.1, 5.5], "r²SCAN+rVV10": [-0.61, 1.2, 1.7, 3.8, 5.3], "optB88-vdW": [-0.42, 1.3, 0.6, 2.9, 4.5], "RPBE": [-0.49, 1.23, 1.3, 3.5, 5.0], "bonds_at_the_saddle": "C–C 1.65 Å", "log10_prefactor": 14.3}, {"step": "CH2C(O)CHC(C)O* → CH2C(O)CHCO* + C*", "values": "as above"}, {"step": "CHCCHCHCHCC* → CCCHCHCHCC* + H*", "rev-vdW-DF2": [0.28, 0.92, 4.7, 6.2, 7.3], "r²SCAN+rVV10": [0.18, 0.88, 5.1, 6.5, 7.6], "optB88-vdW": [0.33, 0.98, 4.1, 5.7, 6.8], "RPBE": [0.34, 0.98, 4.1, 5.7, 6.9], "bonds_at_the_saddle": "C–H 1.58 Å", "log10_prefactor": 14.3}, {"step": "CCCHCHCHCC* → CCHCHCHCC* + C*", "rev-vdW-DF2": [-0.51, 1.48, -1.5, 1.2, 3.1], "r²SCAN+rVV10": [-0.55, 1.61, -2.9, 0.0, 2.1], "optB88-vdW": [-0.46, 1.43, -1.0, 1.6, 3.5], "RPBE": [-0.69, 1.08, 2.7, 4.7, 6.1], "bonds_at_the_saddle": "C–C 1.91 Å", "log10_prefactor": 14.2}, {"step": "CH2C(O)CHCO* → CHC(O)CHCO* + H*", "values": "as above"}, {"step": "CHC(O)CHCO* → CC(O)CHCO* + H*", "values": "as above"}, {"step": "CC(O)CHCO* → OCCHCO* + C*", "values": "as above"}, {"step": "CCHCHCHCC* → CCCHCHCC* + H*", "rev-vdW-DF2": [-0.16, 0.51, 8.7, 9.4, 9.9], "r²SCAN+rVV10": [-0.34, 0.38, 10.0, 10.5, 10.9], "optB88-vdW": [-0.03, 0.66, 7.1, 8.1, 8.8], "RPBE": [0.14, 0.81, 5.5, 6.7, 7.6], "bonds_at_the_saddle": "C–H 1.55 Å", "log10_prefactor": 13.9}, {"step": "OCCHCO* → CHCO* + CO*", "values": "as above"}, {"step": "CHCO* → CO* + CH*", "values": "as above"}, {"step": "CO* → CO(g)", "times": "2", "values": "as above"}, {"step": "CH* → C* + H*", "times": "2", "values": "as above"}, {"step": "2 H* → H2*, with no saddle by assumption", "times": "17/2", "values": "as above"}, {"step": "H2* → H2(g)", "times": "17/2", "values": "as above"}, {"step": "Rh* → Rh(s)", "values": "as above"}]}, "by_thermodynamics": {"about": "Each reactant's most favourable overall reaction by itself or with the film, whatever its rate, among the calculated solids and this network's gases, by rev-vdW-DF2's free energy at 300 °C.", "Rh(acac)(cod)": {"reaction": "Rh(acac)(cod)(g) → Rh(s) + 29/4 C(s) + CO2(g) + 19/4 CH4(g)", "electronic energy, and free energy at 200, 300 and 400 °C with each gas at 1 bar, in eV": {"rev-vdW-DF2": [-4.42, -7.87, -8.51, -9.13], "r²SCAN+rVV10": [-4.42, -7.87, -8.51, -9.14], "optB88-vdW": [-4.48, -7.93, -8.57, -9.19], "RPBE": [-4.36, -7.81, -8.45, -9.07]}, "agreement": "The functionals agree on the sign at 300 °C, where they differ by up to 0.12 eV, or 1% of its mean size."}, "O2": {"reaction": "Rh(s) + O2(g) → RhO2(s)", "electronic energy, and free energy at 200, 300 and 400 °C with each gas at 1 bar, in eV": {"rev-vdW-DF2": [-2.83, -1.84, -1.65, -1.45], "r²SCAN+rVV10": [-3.03, -2.04, -1.85, -1.66], "optB88-vdW": [-3.05, -2.07, -1.87, -1.68], "RPBE": [-1.83, -0.85, -0.65, -0.46]}, "agreement": "The functionals agree on the sign at 300 °C, where they differ by up to 1.22 eV, or 81% of its mean size."}, "H2": "none"}, "decomposition_in_the_gas": {"method": "Single points in Gaussian bases in our DFT code, on PBE0-D3(BJ) structures, for the single steps that a search with the learned potential OrbMol-v2 found likeliest. Saddles have transition-state theory's rates, and bonds that break without one a ceiling, from rejoining at every collision. The rates are for 10 Pa of the vapour in 100 Pa of N2, and are forward ones alone, so less is lost where the products rejoin. Surfaces, chains and routes of several steps aren't counted, and can be far faster. Against 5 measured rates of silanes' and aluminium alkyls' eliminations at high pressure, the rates were off by a mean factor of 18.1 in ωB97M-V, 19.8 in PBE0-D3(BJ) and 86.0 in r²SCAN-D4. As free-energy barriers, in ωB97M-V, 8 differences between them of over 0.2 eV (0.68 on average) were 29% off, and 100% had the right sign. So ωB97M-V missed our pass mark (tenfold, with differences under 50% off and 85% right in sign). No transition metal's rate was checked, nor the slowing at low pressure. These rates aren't in the simulation.", "Rh(acac)(cod)": {"fastest_at_400_°C": "Rh(acac)(cod) → Rh(CH3)(cod) + CH3C(O)CHCO", "doubts": ["A cyclic diene can pass its hydrogens to the metal and on to another ligand, or lose them as H2, in several steps, which the total lacks."], "log10 of a ceiling on the calculated channels' forward rate per second at 200, 300 and 400 °C": {"ωB97M-V": [-12.1, -6.2, -2.0], "PBE0-D3(BJ)": [-12.2, -6.2, -2.1], "r²SCAN-D4": [-12.0, -6.1, -1.9], "ωB97M(2)": [-13.1, -7.0, -2.7], "CCSD(T)": [-12.6, -6.6, -2.4]}}, "O2": {"fastest_at_400_°C": "O2 → 2 O", "log10 of a ceiling on the calculated channels' forward rate per second at 200, 300 and 400 °C": {"ωB97M-V": [-48.3, -38.7, -32.0], "PBE0-D3(BJ)": [-49.1, -39.4, -32.5], "r²SCAN-D4": [-51.4, -41.2, -34.1], "ωB97M(2)": [-47.9, -38.4, -31.7], "CCSD(T)": [-45.8, -36.6, -30.2]}}, "H2": {"fastest_at_400_°C": "H2 → 2 H", "log10 of a ceiling on the calculated channels' forward rate per second at 200, 300 and 400 °C": {"ωB97M-V": [-39.8, -31.6, -25.8], "PBE0-D3(BJ)": [-38.0, -30.1, -24.5], "r²SCAN-D4": [-39.4, -31.3, -25.6], "ωB97M(2)": [-39.8, -31.6, -25.8], "CCSD(T)": [-40.2, -31.9, -26.1]}}}}, "simulated_growth": {"about": "Simulated every 25 °C. Growth is the metal's atoms a nm² in the last cycle, and counts from 0.15. It's unlimited, as in chemical vapour deposition, if it's over 30 or if a dose of the precursor by itself still deposits over a quarter as much after 200 to 1,900 s of it, on the shared steps, which lack any traps or routes that this cycle's add. That deposit may then still be changing, by tenfold or more. What one reactant deposits otherwise is named at about that share, and etching is a net loss of the metal. Such rates assume an endless supply of gas. Self-limited growth needn't be saturated, since the cycle may clear the residues that stop a reactant by itself. A window is where growth is self-limited, the metal's share of the deposit is within 9 at.% of the film's, the precursor doesn't go on depositing with its residues, and no foreign solid is named. One is named only if it's favoured at the end of every dose (in unlimited growth, of the precursor's), among the elements and the incomplete set of compounds, nearly all binary, that were calculated. The face also has to hold over one atom a nm² of each of its foreign elements, even if only in whole ligands, so a solid may be favoured within a window too. Of several, the one that gains most for each of its atoms is named, though another may be more stable. All four functionals put every checked deposition from a halide, a carbonyl or RuO4 too far uphill, by about half of its enthalpy's mean size, so a lack of growth, or etching, may be false even where they agree.", "doubt": "The precursor's carbon has no sink in the model's main runs, so any that stays shuts the face, and limits the growth by assumption. A lack of deposition by the precursor alone, or a window's upper end, is therefore no sign that it's stable. In the other limit, if its carbon can also become graphite with no barrier, which may be too easy, the precursor alone first goes on depositing at 275 °C in rev-vdW-DF2. Only bare C atoms and chains become graphite, so any other fragments can jam the face, and delay that by over 100 K. RhO2 leaves as fast as its vapour pressure in the model allows at 350 to 425 °C in RPBE. That rate is an upper bound, and the pressure can be several powers of ten off, so any etching, onset or end of growth there is unsure. Up to 400 °C the film is etched as RhO2 in only some functionals (375 to 400 °C in RPBE), so that may be their error. At 375 °C that gas's vapour pressure is about 1e-17 Pa in rev-vdW-DF2, 1e-23 Pa in r²SCAN+rVV10, 1e-18 Pa in optB88-vdW and 1e-5 Pa in RPBE. Near or below the simulated amounts of O*, DFT's layers rebuild the face or react, so their saturation is unsure, and a real face may go on reacting.", "rev-vdW-DF2": {"outcomes": {"50 to 125 °C": "no growth of Rh", "150 to 650 °C": "self-limited growth"}, "°C": [100, 150, 200, 250, 300, 350, 400], "Rh in a cycle": [0, 0.36, 1.3, 1.2, 1.1, 1.1, 1.0], "Rh from the precursor alone, with no sink for its carbon": [0, 0, 0, 0, 0, 0, 0], "Rh from the precursor alone, if its residues can form solids, and its carbon graphite, with no barrier": [0, 0.0052, 0, 0.043, 2.4, 7.3, 62], "C left in broken ligands by its first dose": [18, 17, 14, 14, 13, 12, 11], "at_125_°C_where_the_cycles_give_no_growth": {"left_on_each_nm2": {"CCCHCHCC*": 2.1, "CCHCHC*": 0.8, "CCCHCHCHCC*": 0.2, "H*": 0.088}, "most_limiting_step": "None was confirmed. Making CCCHCHCC* → CCHCHCC* + C* ten times faster both ways raises the growth a few cycles later from 0.034 to 0.28, the most of 57 tried that pile up no residue, but that gain fades. Over the last 20 of 200 more cycles the mean growth is 0.044 with that haste, and 0.026 without. No other step was followed so long."}}, "r²SCAN+rVV10": {"outcomes": {"50 to 150 °C": "no growth of Rh", "175 to 650 °C": "self-limited growth"}, "°C": [100, 150, 200, 250, 300, 350, 400], "Rh in a cycle": [0, 0.062, 1.3, 1.5, 1.4, 1.4, 1.3], "Rh from the precursor alone, with no sink for its carbon": [0, 0, 0, 0, 0, 0, 0], "Rh from the precursor alone, if its residues can form solids, and its carbon graphite, with no barrier": [0, 0, 0, 0, 0.099, 2.2, 7.6], "earlier_cycles_that_did_grow_where_the_last_doesn't,_if_ten_or_more": {"100 °C": 13}, "C left in broken ligands by its first dose": [18, 20, 19, 16, 16, 15, 14], "at_150_°C_where_the_cycles_give_no_growth": {"left_on_each_nm2": {"H*": 2.7, "CCCHCHCC*": 2.7, "CCHCHC*": 0.23, "C*": 0.071}, "most_limiting_step": "CCCHCHCC* → CCHCHCC* + C*, in the dose and purge of O2. Its barrier on the bare face is 1.41 eV. Made ten times faster both ways, it raises the growth a few cycles later from 0.062 to 0.52, the most of 65 tried that pile up no residue. Over the last 20 of 200 more cycles the mean growth is 0.5 with that haste, and 0.062 without."}}, "optB88-vdW": {"outcomes": {"50 to 125 °C": "no growth of Rh", "150 to 650 °C": "self-limited growth"}, "°C": [100, 150, 200, 250, 300, 350, 400], "Rh in a cycle": [0, 0.18, 1.5, 1.4, 1.4, 1.4, 1.2], "Rh from the precursor alone, with no sink for its carbon": [0, 0, 0, 0, 0, 0, 0], "Rh from the precursor alone, if its residues can form solids, and its carbon graphite, with no barrier": [0.0051, 0.0061, 0, 0, 2.8, 6.3, 43], "C left in broken ligands by its first dose": [19, 21, 16, 16, 16, 15, 15], "at_125_°C_where_the_cycles_give_no_growth": {"left_on_each_nm2": {"CCCHCHCC*": 2.9}, "most_limiting_step": "CCCHCHCC* → CCHCHCC* + C*, in the dose and purge of O2. Its barrier on the bare face is 1.33 eV. Made ten times faster both ways, it raises the growth a few cycles later from 0.00028 to 0.0053, the most of 2 tried that pile up no residue. Over the last 20 of 200 more cycles the mean growth is 0.1 with that haste, and 0.00027 without."}}, "RPBE": {"outcomes": {"50 to 350 °C": "no growth of Rh", "375 to 650 °C": "etching"}, "°C": [100, 150, 200, 250, 300, 350, 400], "Rh in a cycle": [0, 0.0079, 0.022, 0.023, 0.022, -0.041, -2.2], "Rh from the precursor alone, with no sink for its carbon": [0, 0, 0, 0, 0, 0, 0], "Rh from the precursor alone, if its residues can form solids, and its carbon graphite, with no barrier": [0, 0, 0, 0, 0, 0, 0], "C left in broken ligands by its first dose": [0.38, 0.33, 0.29, 0.26, 0.26, 0.27, 0.28], "at_350_°C_where_the_cycles_give_no_growth": {"left_on_each_nm2": {}}}, "rev-vdW-DF2, if every adsorbate crowds every other": {"50 to 100 °C": "no growth of Rh", "125 to 175 °C": "no growth of Rh, with solid C favoured", "200 °C": "no growth of Rh", "225 to 650 °C": "self-limited growth"}}, "one_simulated_cycle": {"about": "Cycle 3 of rev-vdW-DF2's simulation at 275 °C, on each nm². Only the largest amounts are given.", "doses": [{"dose": "Rh(acac)(cod)", "gases_given_off_less_taken_up": {"H2(g)": 9.5, "CO(g)": 2.4, "Rh(acac)(cod)(g)": -1.2}, "left_after_its_purge": {"C*": 4.3, "CCHCCCHCHCC*": 0.7, "CHC*": 0.31, "CCCHCHCC*": 0.26, "CCHCHC*": 0.2}}, {"dose": "O2", "gases_given_off_less_taken_up": {"O2(g)": -19, "CO2(g)": 13, "H2O(g)": 1.7}, "left_after_its_purge": {"O*": 10}}, {"dose": "H2", "gases_given_off_less_taken_up": {"H2(g)": -10, "H2O(g)": 10}, "left_after_its_purge": {}}]}, "simulated_window_up_to_400_°C": {"rev-vdW-DF2": "150 to 400 °C", "r²SCAN+rVV10": "175 to 400 °C", "optB88-vdW": "150 to 400 °C", "RPBE": "none", "agreement": "The functionals disagree on whether there is one.", "rev-vdW-DF2, if every adsorbate crowds every other": "225 to 400 °C", "rev-vdW-DF2, if the steps whose tops weren't found have no barrier": "150 to 400 °C", "what the precursor's own deposition leaves of each window if its carbon can also become graphite with no barrier": {"rev-vdW-DF2": "150 to 250 °C", "r²SCAN+rVV10": "175 to 300 °C", "optB88-vdW": "150 to 250 °C"}, "caveat": "Within rev-vdW-DF2's window, a long dose of the precursor by itself favours solid C. It might go on decomposing on that solid, which the model can't show, so a real window may end far lower.", "solids_within_a_cycle": "At 275 °C rev-vdW-DF2 favours solid C after Rh(acac)(cod), by 0.49 eV an atom; and RhO2 after O2, by 0.46 eV an atom. The model keeps such atoms on top, for another dose to remove, so a real film may be less pure, or that solid."}}